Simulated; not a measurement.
{"formula": "Y2MnTe4", "space_group": "Fd-3m", "property": "altermagnetism and spin splitting", "method": {"name": "r²SCAN+rVV10", "program": "dft", "known_error": "Its classing of a given order agreed with a second analysis for all 137 antiferromagnets in our tests, so it is as sure as the calculated order and structure."}, "notes": ["In the calculated order, spins are opposed in half of the Mn–Mn pairs at 5.37 Å. The real crystal's pattern can be another.", "The values leave out spin–orbit coupling.", "The remaining notes are on the crystal's structure and ground state.", "Without a U, the gap in r²SCAN+rVV10 of a compound with moments on an open d shell can be several times too narrow.", "With spin–orbit coupling a gap in r²SCAN+rVV10 is usually too narrow, so it needn't be nearer the real one than the gap without.", "r²SCAN+rVV10 can choose the wrong magnetic order, or give one to a crystal that really has none."], "caution": "The crystal's structure or ground state is in some doubt; see the notes after the results.", "values": {"is_altermagnet": false, "largest_spin_moment_within_a_sphere_μB": 4.41}, "structure": {"origin_choice": 2, "cell": {"a": 12.391}, "sites": [["Y", "16c", 0, 0, 0], ["Mn", "8b", 0.375, 0.375, 0.375], ["Te", "32e", 0.2476, 0.2476, 0.2476]], "relaxed_in": "r²SCAN+rVV10", "starting_structure": "a calculated one from the Alexandria database"}, "ground_state": {"method": "r²SCAN+rVV10", "program": "dft", "energy_above_hull_meV_per_atom": 28, "magnetic_order": "antiferromagnetic"}, "notes_on_the_results": {"notes": ["It isn't an altermagnet, since a translation takes one spin's atoms to the other's, which makes the two spins' bands the same at every k-point. None of the orders that were searched is one.", "The remaining notes are on the crystal's structure and ground state.", "The ground state's band edges weren't searched for again with spin–orbit coupling, so its gap with that may be too wide."]}}